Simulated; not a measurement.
{"formula": "BSeF", "space_group": "R3m", "property": "second-order optical susceptibility", "method": {"name": "r²SCAN perturbation theory to third order, for the electrons at low frequency with the ions held, on the structure from r²SCAN+rVV10", "program": "The DFT code, with our own scripts for the figures over directions", "known_error": "In our tests on 17 crystals with gaps over 1.5 eV in r²SCAN, a main entry was typically 15% from the one measured with infrared light and at worst 3 times it, in NaNO₂, and small entries were far rougher."}, "notes": ["The response has local fields but no excitons, and keeps r²SCAN's own gap, which is about 3.5 eV on its k-mesh, though a mesh can miss the band edges.", "d is half of χ⁽²⁾, in Voigt's notation with x along a and z along c. Symmetry, and Kleinman's at low frequency, gives the entries that aren't listed, and all change sign in the inverted crystal.", "A powder's d is Kurtz and Perry's root mean square over orientations, which ignores phase matching. The largest d is a size, without its sign.", "Miller's ratio is the powder's d over the cube of the mean linear susceptibility.", "The remaining notes are on the crystal's structure and ground state.", "The gap in r²SCAN+rVV10 is typically 20 to 30% too narrow, by our tests."], "structure": {"cell": {"a": 3.276, "c": 15.352}, "sites": [["B", "3a", 0, 0, 0], ["Se", "3a", 0, 0, 0.3932], ["F", "3a", 0, 0, 0.9127]], "relaxed_in": "r²SCAN+rVV10", "starting_structure": "a calculated one from the Alexandria database"}, "values": {"powder_d_pm_per_V": 2.88, "largest_d_with_pump_and_harmonic_polarised_alike_pm_per_V": 3.48, "light_polarised_for_that_d": "at θ = 44° from z and φ = −30° from x", "d_pm_per_V": {"d33": -2.58, "d31": -2.4, "d22": -0.03}, "refractive_indices_for_light_polarised": {"across c": 2.32, "along c": 1.604}, "miller_ratio_pm_per_V": 0.07}, "ground_state": {"method": "r²SCAN+rVV10", "program": "dft", "energy_above_hull_meV_per_atom": 30, "magnetic_order": "none"}, "run_times": {"this_property": ["r²SCAN DFPT Raman tensors and χ⁽²⁾ with their ground state (3 atoms, 5×5×5 k-mesh, 13×13×13 k-mesh for the density and further k-points of its own for the field's response): 37 s on 16 vCPUs (Intel Xeon)."]}}